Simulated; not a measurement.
{"formula": "Sc5Ga", "space_group": "Cm", "property": "electric field gradients and quadrupole couplings", "method": {"name": "r²SCAN", "program": "dft", "known_error": "In our tests on 74 crystals, none a known magnet or with a U, 83 quadrupole couplings lay typically 10% from the measured ones, but small ones can be far off, and in four salts with nearly degenerate d orbitals Fe's Mössbauer splittings were mostly 1.6 to 3 times too large."}, "notes": ["The gradients are for atoms at rest. Vzz is the tensor's principal value of largest size. A coupling is the size of eQVzz/h, for the isotope's tabulated quadrupole moment Q (Stone, IAEA, INDC(NDS)-0833, 2021). A site's number counts its element's sites in the structure's order.", "The gradients are those of the magnetic state, whose order, uneven filling of the orbitals or slight distortion can give a site a gradient or an asymmetry that the structure's symmetry forbids. Where it makes a site's atoms differ, the largest is given. An NQR line leaves out the hyperfine field of that order, which would split it.", "The remaining notes are on the crystal's structure and ground state.", "r²SCAN can give a metal moments that are too large, or that the real one lacks, and can choose the wrong order."], "caution": "The crystal's structure or ground state is in some doubt; see the notes after the results.", "structure": {"cell": {"a": 11.614, "b": 3.302, "c": 8.387, "beta": 121.24}, "sites": [["Sc", "2a", 0, 0, 0], ["Sc", "2a", 0.0312, 0, 0.3784], ["Sc", "2a", 0.2655, 0, 0.977], ["Sc", "2a", 0.4674, 0, 0.6661], ["Sc", "2a", 0.7443, 0, 0.3072], ["Ga", "2a", 0.7459, 0, 0.6638]], "relaxed_in": "r²SCAN", "starting_structure": "a calculated one from the Alexandria database"}, "values": {"sites": {"Sc1": {"Vzz_1e21_V_per_m2": 1.59, "asymmetry": 0.79, "isotope": "45Sc", "quadrupole_coupling_size_MHz": 8.46, "highest_NQR_line_MHz": 1.69}, "Sc2": {"Vzz_1e21_V_per_m2": 1.86, "asymmetry": 0.28, "isotope": "45Sc", "quadrupole_coupling_size_MHz": 9.92, "highest_NQR_line_MHz": 2.11}, "Sc3": {"Vzz_1e21_V_per_m2": -2.45, "asymmetry": 0.25, "isotope": "45Sc", "quadrupole_coupling_size_MHz": 13.0, "highest_NQR_line_MHz": 2.77}, "Sc4": {"Vzz_1e21_V_per_m2": -0.96, "asymmetry": 0.78, "isotope": "45Sc", "quadrupole_coupling_size_MHz": 5.11, "highest_NQR_line_MHz": 1.02}, "Sc5": {"Vzz_1e21_V_per_m2": -0.9, "asymmetry": 0.68, "isotope": "45Sc", "quadrupole_coupling_size_MHz": 4.77, "highest_NQR_line_MHz": 0.972}, "Ga": {"Vzz_1e21_V_per_m2": 11.6, "asymmetry": 0.46, "Vzz_axis": "along b", "isotope": "69Ga", "quadrupole_coupling_size_MHz": 47.8, "highest_NQR_line_MHz": 24.7}}}, "ground_state": {"method": "r²SCAN", "program": "dft", "energy_above_hull_meV_per_atom": 86, "magnetic_order": "antiferromagnetic"}, "notes_on_the_results": {"notes": ["By Löwdin's projections, Ga's p orbital along the axis of Vzz holds 0.72 electrons, and the two across it 1.06 each on average. These counts move charge from anions to cations, so they compare only between sites with like neighbours, and to about 0.03 electron. In our tests such counts followed large changes of a gradient, but not always those of about 10%.", "At Sc1, Sc2, Sc3, Sc4 and Sc5, a coarser mesh of k-points may change the gradient by up to a quarter, or by 0.04 × 10²¹ V/m² where it is small.", "The remaining notes are on the crystal's structure and ground state.", "Another structure of this formula, one from Alexandria in space group Cmmm, lies 5 meV per atom below the crystal."]}, "run_times": {"this_property": ["r²SCAN single point with electric field gradients, with its SCF unconverged (12 atoms, 660 k-points, spin-polarised): 8.2 min on 16 vCPUs (AMD EPYC).", "r²SCAN single point with electric field gradients (12 atoms, 660 k-points, spin-polarised): 16 min on 32 vCPUs (Intel Xeon).", "r²SCAN single point with electric field gradients (12 atoms, 300 k-points, spin-polarised): 12 min on 16 vCPUs (Intel Xeon).", "r²SCAN single point (12 atoms, 378 k-points, spin-polarised): 14 min on 16 vCPUs (Intel Xeon).", "Together these used 18 vCPU-hours."]}}